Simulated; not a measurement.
{"formula": "VPt8", "space_group": "I4/mmm", "property": "lattice thermal conductivity", "of": {"temperature_K": 300}, "method": {"name": "the phonons' Boltzmann equation with three-phonon, four-phonon and isotope scattering but none by electrons, and wave-like tunnelling between branches, on forces from r²SCAN", "program": "The DFT code, phono3py 4.13 and FourPhonon 1.3, with our own scripts for the force constants", "known_error": "In our test on six metals, against the lattice's part in published calculations that have the electrons' scattering, three came within 15% and three were about 2 to 4 times too high, and four carbides and nitrides that we checked for their high values were 4 to 9 times too high."}, "notes": ["The conductivity is a mean over directions, for the perfect lattice as it is at 0 K, whether or not that survives to this temperature.", "The force constants were fitted to the forces in 86 randomly displaced supercells, without the long-range forces of Born charges, which need a gap.", "In r²SCAN the crystal has no gap, or one of under 0.1 eV. Heat that electrons carry, which is most of a good metal's, is left out, and so is their scattering of phonons. In our test, InAs, InSb and black phosphorus, whose calculated gaps are under 0.1 eV, came within 13% of their measured conductivities. Cu, TiC and θ-TaN came within 15% of the lattice's part in published calculations that have that scattering, but W was 4 times as high. Al was about 2 to 3.5 times as high as published even without it.", "The strongest bonds set the cubic forces' share, which says little of a loosely held atom.", "The carriers' medians are weighted by the heat that each mode carries, and that of the free path needn't be the product of the other two. These medians follow whichever modes still carry the heat, so more scattering can raise them.", "Branches are counted from the lowest at each wavevector.", "The phonons' mesh has 1,274 wavevectors, and a listed mode's share of the heat is that of all its equivalent wavevectors together. The modes nearest Γ also stand for the longer waves that the mesh misses, so their shares, and those of the lowest frequencies, depend on the mesh.", "Tunnelling between branches is in the conductivity, and is left out of the shares of the heat and of the medians. Tunnelling isn't calculated again for any figure in grains, with one isotope or without four-phonon scattering.", "The grains' walls are taken to scatter every phonon.", "This cell is nearly made up of copies of a smaller one, whose branches it folds together, so tunnelling's share isn't settled. In our test, on structures that a learned potential relaxed and with its forces, practically pure MgO, Si and AlN in cells of 16 to 64 atoms got 11 to 25% less conductivity than in their own cells, and up to 22% of it counted as tunnelling, against under 1%.", "The heat capacity and the diffusivity too are the vibrations' alone.", "The supercells' electrons are smeared by 0.2 eV, which weakens any anomaly that comes from the Fermi surface.", "Wavevectors q are in the reciprocal axes of the conventional cell.", "The values leave out spin–orbit coupling."], "values": {"conductivity_W_per_m_K": 4.2, "conductivity_by_axis_W_per_m_K": {"a": 3.8, "b": 3.8, "c": 5.0}, "isotopically_pure_conductivity_W_per_m_K": 4.2, "conductivity_in_100_nm_grains_W_per_m_K": 3.3, "lattice_thermal_diffusivity_mm2_per_s": 1.6, "isochoric_heat_capacity_MJ_per_m3_K": 2.67, "heat_carriers": {"median_free_path_nm": 12, "median_speed_km_per_s": 1.8, "median_lifetime_ps": 5.8, "percent_of_heat_capacity_that_carries_half_the_heat": 2.6}, "frequency_below_which_heat_is_carried_cm-1": {"50%": 62, "90%": 133}, "percent_of_heat_by_frequency_cm-1": {"0 to 20": 7, "20 to 40": 21, "40 to 60": 19, "60 to 80": 14, "80 to 100": 11, "100 to 120": 9, "120 to 140": 11, "140 to 160": 4, "over 160": 3}, "percent_of_heat_by_branch": {"1": 16, "2": 14, "3": 28, "4": 4, "5": 2, "6": 3, "7 to 27": 33}, "modes_that_carry_the_most_heat": [{"branch": 3, "at": "q = (1/7, 0, 0)", "equivalent_wavevectors": 4, "frequency_cm-1": 24, "speed_km_per_s": 4.2, "lifetime_ps": 46, "percent_of_heat": 3.5}, {"branch": 3, "at": "q = (0, 0, 1/13)", "equivalent_wavevectors": 2, "frequency_cm-1": 27, "speed_km_per_s": 4.1, "lifetime_ps": 78, "percent_of_heat": 3.4}, {"branch": 3, "at": "q = (1/7, 0, 1/13)", "equivalent_wavevectors": 8, "frequency_cm-1": 38, "speed_km_per_s": 4.3, "lifetime_ps": 22, "percent_of_heat": 3.2}, {"branch": 3, "at": "q = (1/7, 1/7, 0)", "equivalent_wavevectors": 4, "frequency_cm-1": 34, "speed_km_per_s": 4.0, "lifetime_ps": 40, "percent_of_heat": 2.5}, {"branch": 3, "at": "q = (1/7, 1/7, 1/13)", "equivalent_wavevectors": 8, "frequency_cm-1": 45, "speed_km_per_s": 4.1, "lifetime_ps": 18, "percent_of_heat": 2.2}, {"branch": 1, "at": "q = (1/7, 0, 0)", "equivalent_wavevectors": 4, "frequency_cm-1": 11, "speed_km_per_s": 1.8, "lifetime_ps": 130, "percent_of_heat": 1.8}, {"branch": 3, "at": "q = (2/7, 1/7, 1/13)", "equivalent_wavevectors": 16, "frequency_cm-1": 61, "speed_km_per_s": 3.9, "lifetime_ps": 9.5, "percent_of_heat": 1.7}, {"branch": 3, "at": "q = (2/7, 1/7, 0)", "equivalent_wavevectors": 8, "frequency_cm-1": 52, "speed_km_per_s": 3.8, "lifetime_ps": 17, "percent_of_heat": 1.6}], "heat_capacity_weighted_anharmonic_linewidth_percent_of_frequency": 1.6, "cubic_forces_at_classical_thermal_displacements_percent_of_harmonic": 16, "four_phonon_percent_of_heat_carrying_phonons_scattering": 6, "tunnelling_percent_of_conductivity": null}, "structure": {"cell": {"a": 8.335, "c": 3.878}, "sites": [["V", "2a", 0, 0, 0], ["Pt", "8h", 0.3395, 0.3395, 0], ["Pt", "8i", 0.3281, 0, 0]], "relaxed_in": "r²SCAN", "starting_structure": "a calculated one from the Materials Project"}, "ground_state": {"method": "r²SCAN", "program": "dft", "energy_above_hull_meV_per_atom": 0, "magnetic_order": "none"}, "notes_on_the_results": {"notes": ["The conductivity would be 6% higher without four-phonon scattering, and 1% lower in the relaxation-time approximation.", "Our own correction for the longest sound waves, which phono3py's mesh samples poorly, gives 8% of the conductivity.", "A separate calculation of its harmonic spectrum, by frozen waves, found no imaginary mode at its own wavevectors."]}, "run_times": {"this_property": ["Drawing of randomly displaced supercells: 1 s on 4 vCPUs (AMD EPYC).", "r²SCAN single point, 90 runs: from 19 s (27 atoms, 3×3×3 k-mesh) to 4.7 min (45 atoms, 42 k-points) on 16 vCPUs, summing to 2.1 h.", "phono3py and FourPhonon, phonon Boltzmann transport with three-phonon scattering and randomly sampled four-phonon processes, after a fit of force constants to given forces (9 atoms, 1,274 three-phonon q-points): 2.3 min on 16 vCPUs (AMD EPYC).", "Together these used 34 vCPU-hours."]}}